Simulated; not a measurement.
{"series": "Crystals of M(C5H4Cl)(C5H5) (C5H4Cl is Clc1cc[cH-]c1; C5H5 is c1cc[cH-]c1)", "what_changes": "the metal M, or the crystal's form", "about": "These values are gathered from the members' own records, and the series may have further members that aren't given here. A pair of members is compared in the methods that have both. The methods disagree on it if two put it in opposite orders, each by more than any stated margin, and it's otherwise too close to tell if one is within that margin. Signs are counted likewise. A percentage is null where the mean size is within the margin. Agreement between methods doesn't show that they're right.", "quantities": [{"quantity": "the static energy of sublimation, in kJ/mol", "methods_and_checks": ["Plane-wave PAW DFT in VASP 6.6.1, at 520 eV, without spin–orbit coupling. rev-vdW-DF2 relaxed the crystal, with its cell and in its starting symmetry unless a mode at Γ proved clearly unstable, and the free molecule. r²SCAN-D4, r²SCAN+rVV10 and, in all but the dearest crystals, PBE0-D4 are single points on those structures. The compound is taken to stay this crystal and to evaporate whole: melting, other crystal forms, the loss of a ligand and decomposition weren't calculated, so a value doesn't show that it can be sublimed. In a check against measurements, rev-vdW-DF2 met our marks for enthalpies and temperatures, but missed our mark for changes between like compounds. They're mostly halides, carbonyls, cyclopentadienyls and β-diketonates, with no amide or alkoxide. Some vibrations, single points and gases' shapes were redone after its first scores. On 69 measured crystals the enthalpy's mean error was 13% in rev-vdW-DF2, 13% in r²SCAN-D4, 19% in r²SCAN+rVV10 and 11% in PBE0-D4, with biases of +8%, +3%, +17% and +3%. Part of that is the measurements', as two of one compound differ by 13% on average, in the 39 that have several. In rev-vdW-DF2 the change between 92 like pairs was off by 14 kJ/mol (81% of its mean size), with the right sign in 40 of the 53 changes of 10 kJ/mol or more. On 29, the kelvins at which a measured pressure is reached were off by 8%, 12%, 8% and 12%, in that order of methods, and the pressures by a mean 1.0, 1.6, 1.0 and 1.7 powers of ten. For the 16 metal-organics, hypothetical packings included, log10 of the calculated pressure over the measured one averaged +1.2, +1.9, +0.1 and +2.4, and 9 M(acac)3's entropies of sublimation were 12 to 20% too high, which r²SCAN+rVV10's high enthalpies offset. Hypothetical packings were off by 24% in 25 enthalpies and 15% in 6 temperatures, in rev-vdW-DF2. The worst temperature, ZrBr4's, was off by -44%."], "members": [{"member": "Fe(C5H4Cl)(C5H5) in P2_1/c, COD 2017397", "rev-vdW-DF2": 85.6, "r²SCAN-D4": 77.0, "r²SCAN+rVV10": 89.4, "PBE0-D4": 77.8}, {"member": "Ru(C5H4Cl)(C5H5) in P2_1/c, hypothetical, packed as its analogue in COD 2017397", "rev-vdW-DF2": 88.8, "r²SCAN-D4": 79.7, "r²SCAN+rVV10": 93.0, "PBE0-D4": 80.2}], "agreement": {"margin": 2.0, "all methods": {"on_each_member's_sign": {"agree": 2, "disagree": 0}, "on_each_pair's_order": {"agree": 1, "disagree": 0}}, "r²SCAN-D4 against rev-vdW-DF2": {"on_each_member's_sign": {"agree": 2, "disagree": 0}, "on_each_pair's_order": {"agree": 1, "disagree": 0}, "mean_difference": -8.85, "mean_absolute_difference_as_percent_of_the_mean_size": 10.1, "mean_absolute_difference_in_changes_between_members_as_percent_of_their_mean_size": 15.6}, "r²SCAN+rVV10 against rev-vdW-DF2": {"on_each_member's_sign": {"agree": 2, "disagree": 0}, "on_each_pair's_order": {"agree": 1, "disagree": 0}, "mean_difference": 4.0, "mean_absolute_difference_as_percent_of_the_mean_size": 4.6, "mean_absolute_difference_in_changes_between_members_as_percent_of_their_mean_size": 12.5}, "PBE0-D4 against rev-vdW-DF2": {"on_each_member's_sign": {"agree": 2, "disagree": 0}, "on_each_pair's_order": {"agree": 1, "disagree": 0}, "mean_difference": -8.2, "mean_absolute_difference_as_percent_of_the_mean_size": 9.4, "mean_absolute_difference_in_changes_between_members_as_percent_of_their_mean_size": 25.0}}}]}